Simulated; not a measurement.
{"series": "recombinative desorption, as the face changes (reaction: Cl* + H* → HCl(g); crystal: Si; cover of the other sites: Cl; site's atoms: Si and Ge)", "what_changes": "the face", "about": "These values are gathered from the members' own records, and the series may have further members that aren't given here. A pair of members is compared in the methods that have both. The methods disagree on it if two put it in opposite orders, each by more than any stated margin, and it's otherwise too close to tell if one is within that margin. Signs are counted likewise. A percentage is null where the mean size is within the margin. Agreement between methods doesn't show that they're right.", "quantities": [{"quantity": "the barrier from the lowest earlier minimum on the surface to the saddle, in eV", "methods_and_checks": ["Plane-wave PAW DFT on slabs in the DFT code, with no zero-point terms. A learned potential proposed the structures, r²SCAN+rVV10 converged them, and any other method is a single point on those. This sort of step missed our check against measurements. Against 6 measured barriers to the desorption of H₂ from Si, Ge and diamond, and of HCl and HBr from Ge, with zero-point terms added and the lowest of our mechanisms for each, r²SCAN+rVV10 was off by 0.33 eV on average (15% of their mean size), and too high in 4. On the same structures the error was 0.34 eV (15%) in HSE06-D3(BJ), 0.43 eV (19%) in rev-vdW-DF2, 0.49 eV (21%) in RPBE. Of 8 differences over 0.3 eV between those cases, r²SCAN+rVV10 had the right sign in 8, and was off by 0.63 eV (39%) on average. Most of the references rest on desorption peaks with an assumed prefactor, and are uncertain by about 15%. The largest misses, on diamond, are each for one mechanism. RPBE has no dispersion term, so can put a state that dispersion binds, as it does a large adsorbed molecule, far too high. The methods' agreement is therefore also counted without it. A value “on a cluster” is a hybrid's on the slab, corrected to the named method on a cluster that is cut from it, and so isn't independent of that hybrid's."], "members": [{"member": "(001)-2×1 with rebonded SB steps, at two neighbouring rebonded atoms at a step's foot (Si–Cl and Ge–H)", "note": "Its own record lists a doubt. Its saddle is very loose, or another motion's.", "r²SCAN+rVV10": 2.41, "CCSD(T) on a cluster": 2.47, "HSE06-D3(BJ)": 2.35, "rev-vdW-DF2": 2.07, "RPBE": 2.09, "ωB97M-V on a cluster": 2.44}, {"member": "(001)-2×1, at the two atoms of one dimer (Si–Cl and Ge–H)", "r²SCAN+rVV10": 2.17, "CCSD(T) on a cluster": 2.25, "HSE06-D3(BJ)": 2.11, "rev-vdW-DF2": 1.88, "RPBE": 1.89, "ωB97M-V": 2.24}], "agreement": {"margin": 0.03, "all methods but CCSD(T) on a cluster and RPBE and ωB97M-V on a cluster": {"on_each_member's_sign": {"agree": 2, "disagree": 0}, "on_each_pair's_order": {"agree": 1, "disagree": 0}}, "all methods": {"on_each_member's_sign": {"agree": 2, "disagree": 0}, "on_each_pair's_order": {"agree": 1, "disagree": 0}}, "HSE06-D3(BJ) against r²SCAN+rVV10": {"on_each_member's_sign": {"agree": 2, "disagree": 0}, "on_each_pair's_order": {"agree": 1, "disagree": 0}, "mean_difference": -0.06, "mean_absolute_difference_as_percent_of_the_mean_size": 2.6, "mean_absolute_difference_in_changes_between_members_as_percent_of_their_mean_size": 0.0}, "rev-vdW-DF2 against r²SCAN+rVV10": {"on_each_member's_sign": {"agree": 2, "disagree": 0}, "on_each_pair's_order": {"agree": 1, "disagree": 0}, "mean_difference": -0.315, "mean_absolute_difference_as_percent_of_the_mean_size": 13.8, "mean_absolute_difference_in_changes_between_members_as_percent_of_their_mean_size": 20.8}, "CCSD(T) on a cluster against r²SCAN+rVV10": {"on_each_member's_sign": {"agree": 2, "disagree": 0}, "on_each_pair's_order": {"agree": 1, "disagree": 0}, "mean_difference": 0.07, "mean_absolute_difference_as_percent_of_the_mean_size": 3.1, "mean_absolute_difference_in_changes_between_members_as_percent_of_their_mean_size": 8.3}, "RPBE against r²SCAN+rVV10": {"on_each_member's_sign": {"agree": 2, "disagree": 0}, "on_each_pair's_order": {"agree": 1, "disagree": 0}, "mean_difference": -0.3, "mean_absolute_difference_as_percent_of_the_mean_size": 13.1, "mean_absolute_difference_in_changes_between_members_as_percent_of_their_mean_size": 16.7}}}, {"quantity": "the largest rise on the whole way from the reactants to the products, any desorption included, in eV", "methods_and_checks": ["Plane-wave PAW DFT on slabs in the DFT code, with no zero-point terms. A learned potential proposed the structures, r²SCAN+rVV10 converged them, and any other method is a single point on those. This sort of step missed our check against measurements. Against 6 measured barriers to the desorption of H₂ from Si, Ge and diamond, and of HCl and HBr from Ge, with zero-point terms added and the lowest of our mechanisms for each, r²SCAN+rVV10 was off by 0.33 eV on average (15% of their mean size), and too high in 4. On the same structures the error was 0.34 eV (15%) in HSE06-D3(BJ), 0.43 eV (19%) in rev-vdW-DF2, 0.49 eV (21%) in RPBE. Of 8 differences over 0.3 eV between those cases, r²SCAN+rVV10 had the right sign in 8, and was off by 0.63 eV (39%) on average. Most of the references rest on desorption peaks with an assumed prefactor, and are uncertain by about 15%. The largest misses, on diamond, are each for one mechanism. RPBE has no dispersion term, so can put a state that dispersion binds, as it does a large adsorbed molecule, far too high. The methods' agreement is therefore also counted without it. A value “on a cluster” is a hybrid's on the slab, corrected to the named method on a cluster that is cut from it, and so isn't independent of that hybrid's."], "members": [{"member": "(001)-2×1 with rebonded SB steps, at two neighbouring rebonded atoms at a step's foot (Si–Cl and Ge–H)", "note": "Its own record lists a doubt.", "r²SCAN+rVV10": 2.82, "HSE06-D3(BJ)": 2.82, "rev-vdW-DF2": 2.69, "RPBE": 2.31}, {"member": "(001)-2×1, at the two atoms of one dimer (Si–Cl and Ge–H)", "r²SCAN+rVV10": 2.65, "CCSD(T) on a cluster": 2.65, "HSE06-D3(BJ)": 2.6, "rev-vdW-DF2": 2.31, "RPBE": 1.89, "ωB97M-V": 2.74}], "agreement": {"margin": 0.03, "all methods but RPBE and CCSD(T) on a cluster": {"on_each_member's_sign": {"agree": 2, "disagree": 0}, "on_each_pair's_order": {"agree": 1, "disagree": 0}}, "all methods": {"on_each_member's_sign": {"agree": 2, "disagree": 0}, "on_each_pair's_order": {"agree": 1, "disagree": 0}}, "HSE06-D3(BJ) against r²SCAN+rVV10": {"on_each_member's_sign": {"agree": 2, "disagree": 0}, "on_each_pair's_order": {"agree": 1, "disagree": 0}, "mean_difference": -0.025, "mean_absolute_difference_as_percent_of_the_mean_size": 0.9, "mean_absolute_difference_in_changes_between_members_as_percent_of_their_mean_size": 29.4}, "rev-vdW-DF2 against r²SCAN+rVV10": {"on_each_member's_sign": {"agree": 2, "disagree": 0}, "on_each_pair's_order": {"agree": 1, "disagree": 0}, "mean_difference": -0.235, "mean_absolute_difference_as_percent_of_the_mean_size": 8.6, "mean_absolute_difference_in_changes_between_members_as_percent_of_their_mean_size": 123.5}, "RPBE against r²SCAN+rVV10": {"on_each_member's_sign": {"agree": 2, "disagree": 0}, "on_each_pair's_order": {"agree": 1, "disagree": 0}, "mean_difference": -0.635, "mean_absolute_difference_as_percent_of_the_mean_size": 23.2, "mean_absolute_difference_in_changes_between_members_as_percent_of_their_mean_size": 147.1}}}, {"quantity": "the reaction energy, in eV", "methods_and_checks": ["Plane-wave PAW DFT on slabs in the DFT code, with no zero-point terms. A learned potential proposed the structures, r²SCAN+rVV10 converged them, and any other method is a single point on those. This sort of step missed our check against measurements. Against 6 measured barriers to the desorption of H₂ from Si, Ge and diamond, and of HCl and HBr from Ge, with zero-point terms added and the lowest of our mechanisms for each, r²SCAN+rVV10 was off by 0.33 eV on average (15% of their mean size), and too high in 4. On the same structures the error was 0.34 eV (15%) in HSE06-D3(BJ), 0.43 eV (19%) in rev-vdW-DF2, 0.49 eV (21%) in RPBE. Of 8 differences over 0.3 eV between those cases, r²SCAN+rVV10 had the right sign in 8, and was off by 0.63 eV (39%) on average. Most of the references rest on desorption peaks with an assumed prefactor, and are uncertain by about 15%. The largest misses, on diamond, are each for one mechanism. RPBE has no dispersion term, so can put a state that dispersion binds, as it does a large adsorbed molecule, far too high. The methods' agreement is therefore also counted without it. A value “on a cluster” is a hybrid's on the slab, corrected to the named method on a cluster that is cut from it, and so isn't independent of that hybrid's."], "members": [{"member": "(001)-2×1 with rebonded SB steps, at two neighbouring rebonded atoms at a step's foot (Si–Cl and Ge–H)", "note": "Its own record lists a doubt.", "r²SCAN+rVV10": 2.82, "HSE06-D3(BJ)": 2.82, "rev-vdW-DF2": 2.69, "RPBE": 2.31}, {"member": "(001)-2×1, at the two atoms of one dimer (Si–Cl and Ge–H)", "r²SCAN+rVV10": 2.65, "CCSD(T) on a cluster": 2.65, "HSE06-D3(BJ)": 2.6, "rev-vdW-DF2": 2.31, "RPBE": 1.89, "ωB97M-V": 2.74}], "agreement": {"margin": 0.03, "all methods but RPBE and CCSD(T) on a cluster": {"on_each_member's_sign": {"agree": 2, "disagree": 0}, "on_each_pair's_order": {"agree": 1, "disagree": 0}}, "all methods": {"on_each_member's_sign": {"agree": 2, "disagree": 0}, "on_each_pair's_order": {"agree": 1, "disagree": 0}}, "HSE06-D3(BJ) against r²SCAN+rVV10": {"on_each_member's_sign": {"agree": 2, "disagree": 0}, "on_each_pair's_order": {"agree": 1, "disagree": 0}, "mean_difference": -0.025, "mean_absolute_difference_as_percent_of_the_mean_size": 0.9, "mean_absolute_difference_in_changes_between_members_as_percent_of_their_mean_size": 29.4}, "rev-vdW-DF2 against r²SCAN+rVV10": {"on_each_member's_sign": {"agree": 2, "disagree": 0}, "on_each_pair's_order": {"agree": 1, "disagree": 0}, "mean_difference": -0.235, "mean_absolute_difference_as_percent_of_the_mean_size": 8.6, "mean_absolute_difference_in_changes_between_members_as_percent_of_their_mean_size": 123.5}, "RPBE against r²SCAN+rVV10": {"on_each_member's_sign": {"agree": 2, "disagree": 0}, "on_each_pair's_order": {"agree": 1, "disagree": 0}, "mean_difference": -0.635, "mean_absolute_difference_as_percent_of_the_mean_size": 23.2, "mean_absolute_difference_in_changes_between_members_as_percent_of_their_mean_size": 147.1}}}]}